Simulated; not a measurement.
{"series": "Al(dmap)I* → Al(dmap)* + I* (dmap is 1-dimethylamino-2-propoxide, C5H12NO), on the clean faces of conductors", "what_changes": "the face", "about": "These values are gathered from the members' own records, and the series may have further members that aren't given here. A pair of members is compared in the methods that have both. The methods disagree on it if two put it in opposite orders, each by more than any stated margin, and it's otherwise too close to tell if one is within that margin. Signs are counted likewise. A percentage is null where the mean size is within the margin. Agreement between methods doesn't show that they're right.", "quantities": [{"quantity": "the reaction's energy, in eV", "methods_and_checks": ["Plane-wave PAW DFT. rev-vdW-DF2 made the structures and vibrations, from starts that learned potentials proposed, and r²SCAN+rVV10, optB88-vdW and RPBE are single points on those structures. optB88-vdW is close kin to rev-vdW-DF2, so their agreement shows little, and RPBE has no dispersion, so it binds large fragments too weakly. A star marks what is adsorbed. Each fragment is alone in its cell on a clean face, where a film that grows is crowded and rough. Energies are electronic, with no zero-point energy unless they say so. Against 9 binding energies of H, O and small molecules on Ru, Rh and Ir, derived from measurements, the mean absolute error was 0.33 eV (29% of the mean size) in rev-vdW-DF2, 0.49 (43%) in r²SCAN+rVV10, 0.33 (29%) in optB88-vdW and 0.29 (25%) in RPBE. In rev-vdW-DF2, all of them were too strong. RPBE's error is mostly that of NH₃ and two alkanes, which it binds too weakly or not at all. In rev-vdW-DF2, 7 differences between them of over 0.2 eV (0.61 on average) were 25% off, and 100% had the right sign. So rev-vdW-DF2 missed our pass mark (0.2 eV and 25%, with differences under 50% off and 85% right in sign). Trends between faces are barely tested. No measured case had a halogen, a precursor or a large ligand, or was on Mo or a compound. In all 26 whole reactions that were checked against tabulated enthalpies (of metal halides, carbonyls and RuO₄), all four methods put the way from the gaseous precursor to the film too far uphill, by a mean 1.6 to 1.9 eV a molecule (47% to 57% of the mean size). Their spread doesn't show this error, and how it's shared among the steps is unknown."], "members": [{"member": "NiAl(100)", "rev-vdW-DF2": -0.36, "r²SCAN+rVV10": -0.44, "optB88-vdW": -0.29, "RPBE": -0.45}, {"member": "NiAl(110)", "rev-vdW-DF2": 0.29, "r²SCAN+rVV10": 0.18, "optB88-vdW": 0.43, "RPBE": 0.06}, {"member": "Ni₂Al₃(10-11)", "rev-vdW-DF2": -0.08, "r²SCAN+rVV10": -0.08, "optB88-vdW": -0.03, "RPBE": -0.23}, {"member": "η₂-CuAl(001)", "rev-vdW-DF2": 0.03, "r²SCAN+rVV10": 0.05, "optB88-vdW": 0.07, "RPBE": -0.05}, {"member": "θ-CuAl₂(001)", "rev-vdW-DF2": 0.3, "r²SCAN+rVV10": 0.21, "optB88-vdW": 0.41, "RPBE": 0.29}, {"member": "θ-CuAl₂(101)", "rev-vdW-DF2": -0.02, "r²SCAN+rVV10": -0.09, "optB88-vdW": 0.09, "RPBE": -0.05}], "agreement": {"margin": 0.05, "all methods but RPBE": {"on_each_member's_sign": {"agree": 3, "disagree": 1, "too_close_to_tell": 2}, "on_each_pair's_order": {"agree": 12, "disagree": 0, "too_close_to_tell": 3}}, "all methods": {"on_each_member's_sign": {"agree": 3, "disagree": 1, "too_close_to_tell": 2}, "on_each_pair's_order": {"agree": 12, "disagree": 0, "too_close_to_tell": 3}}, "r²SCAN+rVV10 against rev-vdW-DF2": {"on_each_member's_sign": {"agree": 4, "disagree": 0, "too_close_to_tell": 2}, "on_each_pair's_order": {"agree": 12, "disagree": 0, "too_close_to_tell": 3}, "mean_difference": -0.055, "mean_absolute_difference_as_percent_of_the_mean_size": 34.3, "mean_absolute_difference_in_changes_between_members_as_percent_of_their_mean_size": 20.9}, "optB88-vdW against rev-vdW-DF2": {"on_each_member's_sign": {"agree": 3, "disagree": 0, "too_close_to_tell": 3}, "on_each_pair's_order": {"agree": 13, "disagree": 0, "too_close_to_tell": 2}, "mean_difference": 0.0867, "mean_absolute_difference_as_percent_of_the_mean_size": 48.1, "mean_absolute_difference_in_changes_between_members_as_percent_of_their_mean_size": 16.1}, "RPBE against rev-vdW-DF2": {"on_each_member's_sign": {"agree": 4, "disagree": 0, "too_close_to_tell": 2}, "on_each_pair's_order": {"agree": 13, "disagree": 0, "too_close_to_tell": 2}, "mean_difference": -0.0983, "mean_absolute_difference_as_percent_of_the_mean_size": 54.6, "mean_absolute_difference_in_changes_between_members_as_percent_of_their_mean_size": 33.0}}}, {"quantity": "the barrier, as the rise from the reactants to the highest of them, the top and the products, in eV", "methods_and_checks": ["Plane-wave PAW DFT. rev-vdW-DF2 made the structures and vibrations, from starts that learned potentials proposed, and r²SCAN+rVV10, optB88-vdW and RPBE are single points on those structures. optB88-vdW is close kin to rev-vdW-DF2, so their agreement shows little, and RPBE has no dispersion, so it binds large fragments too weakly. A star marks what is adsorbed. Each fragment is alone in its cell on a clean face, where a film that grows is crowded and rough. Energies are electronic, with no zero-point energy unless they say so. Against 15 barriers of small molecules on Ru, Rh, Ir and NiAl, derived from measurements (three are those of functionals that match molecular beams, one of them RPBE), the mean absolute error was 0.41 eV (46% of the mean size) in rev-vdW-DF2, 0.50 (55%) in r²SCAN+rVV10, 0.35 (39%) in optB88-vdW and 0.16 (18%) in RPBE. On average rev-vdW-DF2 put the 7 from the gas 0.56 eV (77%) too low, the 5 splittings on the surface 0.29 eV (31%) too low and the 3 recombinations 0.28 eV (22%) too high. In rev-vdW-DF2, 29 differences between them of over 0.2 eV (0.87 on average) were 58% off, and 86% had the right sign. So rev-vdW-DF2 missed our pass mark (0.2 eV and 25%, with differences under 50% off and 85% right in sign). RPBE met it. Trends between faces are barely tested. No measured case had a halogen, a precursor or a large ligand, or was on Mo or a silicide. In all 26 whole reactions that were checked against tabulated enthalpies (of metal halides, carbonyls and RuO₄), all four methods put the way from the gaseous precursor to the film too far uphill, by a mean 1.6 to 1.9 eV a molecule (47% to 57% of the mean size). Their spread doesn't show this error, and how it's shared among the steps is unknown."]}]}